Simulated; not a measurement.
{"formula": "Y6PdSb2", "space_group": "P-62m", "property": "plasma frequency and Fermi velocity", "method": {"name": "r²SCAN+rVV10", "program": "The DFT code and BoltzTraP2 26.3.1", "known_error": "In our tests on 28 metals, its plasma frequencies missed the measured ones by 13% in the median and were mostly too high, most of all in the magnets Fe and FeSn, at 1.7 and 2.6 times the measured."}, "notes": ["BoltzTraP2 interpolated the bands from 90 irreducible k-points. The sums over the Fermi surface are at 300 K, without spin–orbit coupling. The plasma frequency is Drude's, unscreened. All electrons are taken to have one mean free path λ, which isn't calculated. Correlations that make electrons heavier are left out.", "These are the figures of the magnetic order that is given, and can change much with that order.", "The remaining notes are on the crystal's structure and ground state.", "r²SCAN+rVV10 can give a metal moments that are too large, or that the real one lacks, and can choose the wrong order."], "values": {"plasma_frequency_eV": 2.23, "rms_fermi_velocity_1e5_m_per_s": 2.88, "resistivity_times_mean_free_path_1e-16_ohm_m2": 31.5, "lowest_plasma_frequency_eV": 1.35, "highest_plasma_frequency_eV": 3.36, "resistivity_times_mean_free_path_along_best_axis_1e-16_ohm_m2": 14.8, "resistivity_times_mean_free_path_along_worst_axis_1e-16_ohm_m2": 71.9, "spin_polarisation_of_current_percent": 57}, "structure": {"cell": {"a": 8.314, "c": 4.117}, "sites": [["Y", "3f", 0.4068, 0, 0], ["Y", "3g", 0.7558, 0, 0.5], ["Pd", "1a", 0, 0, 0], ["Sb", "2d", "1/3", "2/3", 0.5]], "relaxed_in": "r²SCAN+rVV10", "starting_structure": "a calculated one from the Alexandria database"}, "ground_state": {"method": "r²SCAN+rVV10", "program": "dft", "energy_above_hull_meV_per_atom": 0, "magnetic_order": "ferromagnetic"}, "notes_on_the_results": {"notes": ["The plasma frequency is 1.35 eV in the ab plane and 3.36 along c, with a root mean square of 2.23.", "The resistivity times λ is 71.9 × 10⁻¹⁶ Ω m² in the ab plane and 14.8 along c, with a harmonic mean of 31.5.", "The mean plasma frequency is 1.98 eV for the majority spin and 1.03 eV for the minority spin, which add in squares. In these sums the two spins have 0.37 and 0.26 states per eV and atom, with root-mean-square velocities of 3.32 and 2.08 × 10⁵ m/s. With one relaxation time, the current's spin polarisation is 57%, in favour of the majority spin."]}, "run_times": {"this_property": ["r²SCAN+rVV10 single point with band energies, 3 runs (9 atoms, 432 k-points, spin-polarised): from 21 s (bands at 42 k-points) to 45 s (bands at 320 k-points) on 16 vCPUs (AMD EPYC), summing to 93 s.", "BoltzTraP2, band interpolation and Boltzmann transport, 2 runs (9 atoms, 14 bands): 6 s (42 irreducible k-points) and 7 s (90 irreducible k-points) on 4 vCPUs (AMD EPYC).", "Together these used 26 vCPU-minutes."]}}